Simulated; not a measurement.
{"formula": "SiC", "space_group": "R3m", "property": "dielectric response", "method": {"name": "r²SCAN perturbation theory, at 0 K", "program": "our DFT code", "known_error": "In our tests against measurements, in r²SCAN, electronic permittivities of main-group and closed-shell compounds were typically 4% too high (65 crystals), and static ones under 20 were 4% off (85, mostly measured at room temperature)."}, "notes": ["The indices and the reflectance, at normal incidence, hold well below the gap and above the vibrations, and the polarisability is by Clausius and Mossotti's relation. A single permittivity is a mean over directions, and the single index and the reflectance follow from the mean electronic permittivity. The principal indices are listed lowest first, and the birefringence is their spread.", "Tensors have x along a and y in the plane of a and b, and a Born tensor is that of the atom at its site's listed position, with a row for each direction of the field. An element's sites are numbered in the structure's order.", "The listed frequencies are harmonic, at Γ and transverse, with each degenerate set given once. Stability away from Γ wasn't calculated.", "The static permittivity is for a cell that keeps its shape, so it leaves out any part from a piezoelectric strain.", "The remaining notes are on the crystal's structure and ground state.", "The gap in r²SCAN is typically 20 to 30% too narrow, by our tests."], "caution": "The crystal's structure or ground state is in some doubt; see the notes after the results.", "structure": {"cell": {"a": 3.078, "c": 37.774}, "sites": [["Si", "3a", 0, 0, 0], ["Si", "3a", 0, 0, 0.1334], ["Si", "3a", 0, 0, 0.2668], ["Si", "3a", 0, 0, 0.5334], ["Si", "3a", 0, 0, 0.7334], ["C", "3a", 0, 0, 0.05], ["C", "3a", 0, 0, 0.1834], ["C", "3a", 0, 0, 0.3167], ["C", "3a", 0, 0, 0.5835], ["C", "3a", 0, 0, 0.7835]], "relaxed_in": "r²SCAN", "starting_structure": "a calculated one from the Materials Project"}, "values": {"static_permittivity": 9.94, "electronic_permittivity": 6.61, "ionic_permittivity": 3.33, "refractive_index": 2.57, "principal_refractive_indices": [2.557, 2.557, 2.6], "birefringence": 0.043, "reflectance_below_the_gap": 0.194, "electronic_polarisability_Å3_per_formula_unit": 3.22, "static_permittivity_tensor": [[9.78, 0, 0], [0, 9.78, 0], [0, 0, 10.3]], "electronic_permittivity_tensor": [[6.54, 0, 0], [0, 6.54, 0], [0, 0, 6.76]], "born_charges_e": [{"site": "Si1", "mean": 2.75, "tensor": [[2.72, 0, 0], [0, 2.72, 0], [0, 0, 2.8]]}, {"site": "Si2", "mean": 2.77, "tensor": [[2.71, 0, 0], [0, 2.71, 0], [0, 0, 2.91]]}, {"site": "Si3", "mean": 2.77, "tensor": [[2.7, 0, 0], [0, 2.7, 0], [0, 0, 2.91]]}, {"site": "Si4", "mean": 2.68, "tensor": [[2.7, 0, 0], [0, 2.7, 0], [0, 0, 2.63]]}, {"site": "Si5", "mean": 2.67, "tensor": [[2.69, 0, 0], [0, 2.69, 0], [0, 0, 2.64]]}, {"site": "C1", "mean": -2.74, "tensor": [[-2.69, 0, 0], [0, -2.69, 0], [0, 0, -2.83]]}, {"site": "C2", "mean": -2.72, "tensor": [[-2.68, 0, 0], [0, -2.68, 0], [0, 0, -2.8]]}, {"site": "C3", "mean": -2.73, "tensor": [[-2.71, 0, 0], [0, -2.71, 0], [0, 0, -2.78]]}, {"site": "C4", "mean": -2.73, "tensor": [[-2.72, 0, 0], [0, -2.72, 0], [0, 0, -2.73]]}, {"site": "C5", "mean": -2.73, "tensor": [[-2.72, 0, 0], [0, -2.72, 0], [0, 0, -2.74]]}], "infrared_active_frequencies_cm-1": [170, 175, 260, 262, 335, 338, 572, 576, 770, 772, 788, 788, 790, 800, 866, 867, 939, 945], "permittivity_that_each_adds": [0.0, 0.0, 0.0, 0.0, 0.0, 0.0, 0.0, 0.0, 0.0, 0.0, 0.0, 1.17, 0.0, 2.15, 0.0, 0.0, 0.0, 0.0], "other_optical_frequencies_cm-1": [], "highest_polar_longitudinal_frequency_cm-1": 978}, "measured": ["Measured: electronic permittivity 6.52 (15R, in the basal plane, 300 K).", "Measured: electronic permittivity 6.742 (15R, along c, 300 K).", "Measured: highest zone-centre phonon 965 cm⁻¹ (15R, Raman).", "Measured: refractive index 2.69 (15R, at 589.5 nm, along c, 300 K).", "Measured: refractive index 2.65 (15R, in the basal plane).", "Measured on SiC (15-layer polytype, R3m): size of the birefringence 0.0474 (doped, at 584 nm, interference fringes in a prism).", "Measured: static permittivity 9.66 (15R, in the basal plane, 300 K).", "Measured: static permittivity 9.7 (15R, in the basal plane).", "Measured on SiC (phase not stated): zone-centre LO phonon 960 cm⁻¹ (single crystal, infrared Lorentz oscillator parameter).", "Measured on SiC (β, F-43m): zone-centre LO phonon 970 cm⁻¹.", "Measured on SiC (zincblende, F-43m): zone-centre LO phonon 962 cm⁻¹ (298 K)."], "ground_state": {"method": "r²SCAN", "program": "our DFT code", "energy_above_hull_meV_per_atom": 0, "magnetic_order": "none"}, "notes_on_the_results": {"notes": ["Of the 3.33 that the ions add to the mean permittivity, 2.15 comes from the vibration at 800 cm⁻¹ (kinetic energy 70% C and 30% Si) and 1.17 from that at 788 cm⁻¹ (70% C and 30% Si). The polar vibrations' mean frequency, weighted by what each adds and taken over inverse squares, is 796 cm⁻¹.", "The lowest optical vibration's kinetic energy is 72% Si and 28% C, and the highest one's 74% C and 26% Si.", "The remaining notes are on the crystal's structure and ground state.", "Another structure of this formula is level with the crystal within the error of its estimate. The estimate rests on a stored DFT result in VASP's r²SCAN, shifted by a fit to the scale of our DFT code's r²SCAN. Only the shift depends on a structure that a learned potential relaxed."]}, "run_times": {"this_property": ["Our DFT code, r²SCAN DFPT Γ-point phonons, permittivity and Born charges with their ground state (10 atoms, 121 k-points, 576-point k-mesh for the field's response in a reduced basis): 94 s on 16 vCPUs (AMD EPYC)."]}}